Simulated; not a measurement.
{"material": "Hf0.5Zr0.5O2, as a (111) film at -3% biaxial strain", "series": ["Hf0.5Zr0.5O2, in a cell of 32 formula units, as a film at -3% strain: the film's plane changes", "Hf0.5Zr0.5O2, in a cell of 32 formula units, as a (111) film: the strain changes", "Fluorite oxides, in a cell of 32 formula units, as a (111) film at -3% strain: the host changes"], "method": "Plane-wave PAW DFT in our DFT code, with static nuclei, in a neutral periodic cell of 32 formula units, Hf16Zr16O64. Structures were searched with the learned potential PET-MAD, which also proposed the steps, and relaxed on r²SCAN+rVV10's forces at the k-point (¼, ¼, ¼). Values in r²SCAN, PBEsol and LDA are each relaxed again in that functional, on its own lattice, and HSE06's are single points on the r²SCAN+rVV10 structures. Energies, gaps and charges are taken on four k-points that include Γ, after a search for lower electronic states, which also tries spin in the main method, and in the others if the gap is narrow. A gap is between the last filled and the first empty level there, a defect's included. The smooth cutoff is centred at 570 eV, or 510 eV in HSE06. The film is a bulk cell with no surfaces, whose plane is held at this strain from the same composition's stress-free polar phase (positive is tensile). It can stretch and shear out of that plane. The polar phase's long axis is a, its polar and spacer layers alternate along b, and its polar axis is c. Space groups are those of the pure oxides. The starting state was tested for a plateau by relaxing its atoms further, towards 0.001 eV/Å, and then its cell if they moved, and any fall of over 0.5 meV per formula unit was kept. The reversed states and any minimum on a route weren't tested so. The cations are in one fixed quasi-random arrangement. Coordinations are Hoppe's effective ones, with their weighted bond lengths. Uniform reversal is a climbing elastic band on which the rows of anions along c are held in step, as is the ions' net shift along a and b. The atoms are otherwise free. A barrier is its top over the starting state. That top wasn't tested for a second unstable direction, so a lower way may lie beside it. The polarisation is half the charge that a reversal moves along c, by Berry phases. Those phases, and the images' and the reversed state's energies, are at (¼, ¼, ¼). The steepest slope is the field along c at which the band's own path would run downhill throughout. Nothing is relaxed in a field, so it only estimates the intrinsic coercive field. Real films switch by nuclei and moving walls, at lower fields. The free path holds no atoms, and its barrier depends on the cell's size. It was searched with PET-MAD, on which its way between the saddles rests. The other methods have only the saddle that is highest in the main one.", "known_errors": ["The checks against measurements give mean differences, for r²SCAN+rVV10 unless another method is named. Our marks were set beforehand. A value's is in brackets, and changes between compositions or stresses have to be within 50% of their size, with 80% going the right way.", "The polarisation by the tetragonal route, against spontaneous ones inferred from Y-doped HfO2 films: 12% off on 3 values (mark 20%). This met our marks.", "That polarisation, against √3 times the remanent one of (111) HfO2 films with Ce, Y or Zr: 2.1 times as large on 5 values (mark 20%); the changes are 46% off; 2 of 2 go the right way. This missed our marks. A remanent value counts only the part of a film that is polar and switches.", "The steepest slope of a uniform reversal's energy against its polarisation, on the route where it's least, against the coercive fields along c of (111) HfO2 films with Ce, Y or Zr: 7.7 times as large on 5 values (mark 50%). This missed our marks. Films switch by nuclei and moving walls.", "Barriers have no measured values. Other dopants weren't checked, nor the effects of vacancies or strain.", "VASP's r²SCAN+rVV10 differs by 4% on 22 barriers (of 74 meV per formula unit on average).", "In undoped crystals, on 24 barriers (of 106 meV per formula unit on average), the differences from the RPA are 5% for r²SCAN+rVV10, 7% for r²SCAN, 5% for PBEsol, 9% for LDA and 12% for HSE06.", "The free path is searched twice, the second time harder, and the lower sound one is kept. ", "Our DFT code warns that the Berry phases' mesh is coarse, but 2×2×4 k-points changed 15 polarisations by 0.3% at most.", "Another quasi-random arrangement of the dopants changed 48 uniform barriers by 11% on average, and 37 meV per formula unit at most."], "doubts": ["Some of these results are doubtful; see the notes after them."], "starting_state": {"r²SCAN+rVV10": {"a_b_c_A": [5.178, 4.99, 5.016], "angles_deg": [87.7, 87.9, 87.9], "volume_per_cation_site_A3": 32.33, "by_element": {"Hf": {"coordination": 6.7, "bond_A": 2.11, "bader_charge_e": 2.72}, "Zr": {"coordination": 6.8, "bond_A": 2.123, "bader_charge_e": 2.69}, "O": {"coordination": 3.4, "bond_A": 2.115, "bader_charge_e": -1.35}}, "mean_anion_shifts_from_fluorite_A": {"tetragonal_along_a": 0.348, "polar_along_c": 0.305, "antipolar_along_c": 0.298}, "mean_stress_in_the_plane_GPa": -13.9}, "gap_eV": {"r²SCAN+rVV10": 4.58, "HSE06": 5.72}}, "uniform_reversal": {"by the tetragonal structure": {"motion": "The threefold oxygens go back through their fluorite sites, and the same layers end polar.", "barrier_meV_per_formula_unit": {"r²SCAN+rVV10": 40.1, "r²SCAN": 33.7, "PBEsol": 36.1, "LDA": 56.8, "HSE06": 26.6}, "HSE06_along_the_band": {"about": "The r²SCAN+rVV10 top is image 9, where the start is 0. HSE06 was run on each inner image whose r²SCAN+rVV10 energy over the start is positive and exceeds 80% of HSE06's at that top, and its highest counts as its top. Its own path wasn't relaxed.", "energy_by_image_meV_per_formula_unit": {"2": 14.1, "3": 21.2, "4": 10.9, "8": 15.2, "9": 26.6, "10": 18.5}}, "polarisation_uC_per_cm2": {"r²SCAN+rVV10": 60.0, "r²SCAN": 57.9, "PBEsol": 60.2, "LDA": 62.5}, "steepest_slope_as_a_field_there_and_back_MV_per_cm": {"r²SCAN+rVV10": [11.7, 10.2], "r²SCAN": [13.7, 11.6], "PBEsol": [13.1, 11.1], "LDA": [15.2, 29.9]}, "reversed_state's_energy_meV_per_formula_unit": {"r²SCAN+rVV10": 1.2, "r²SCAN": 1.6, "PBEsol": 1.3, "LDA": 1.3}, "r²SCAN+rVV10": {"tetragonal_minimum": "a distorted one, in which only 0% of the Hf and Zr that could have eight bonds keep them", "note": "A structure on the way lies below both polar states, so they're only metastable against it.", "polarisation_normal_to_the_film_uC_per_cm2": 36.2, "anions'_mean_travel_against_the_cations_A": 0.614, "effective_charge_of_an_anion_over_that_travel_e": -1.97, "images": {"charge_switched_uC_per_cm2": [0.0, 8.3, 17.3, 27.9, 39.7, 53.0, 59.1, 65.7, 78.5, 90.5, 101.8, 111.2, 119.9], "energy_meV_per_formula_unit": [0.0, 8.4, 24.6, 33.4, 23.3, -0.2, -8.2, 2.8, 29.0, 40.3, 29.9, 11.0, 1.2], "largest_force_left_eV_per_A": 0.03}}, "top": {"r²SCAN+rVV10": {"a_b_c_A": [5.228, 5.023, 5.06], "angles_deg": [86.8, 86.9, 87.0], "volume_per_cation_site_A3": 33.08, "by_element": {"Hf": {"coordination": 6.2, "bond_A": 2.098, "bader_charge_e": 2.73}, "Zr": {"coordination": 6.4, "bond_A": 2.116, "bader_charge_e": 2.69}, "O": {"coordination": 3.2, "bond_A": 2.108, "bader_charge_e": -1.35}}, "mean_anion_shifts_from_fluorite_A": {"tetragonal_along_a": 0.321, "polar_along_c": -0.155, "antipolar_along_c": -0.136}, "mean_stress_in_the_plane_GPa": -9.9}, "gap_eV": {"r²SCAN+rVV10": 4.77, "HSE06": 5.92}}}, "with the layers changing roles": {"motion": "The spacer layers turn polar as the polar ones turn into spacers. Halfway is the Pbcn structure, or the tetragonal one where the antipolar shift vanishes.", "barrier_meV_per_formula_unit": {"r²SCAN+rVV10": 32.5, "r²SCAN": 26.7, "PBEsol": 29.6, "LDA": 32.1, "HSE06": 20.5}, "HSE06_along_the_band": {"about": "The r²SCAN+rVV10 top is image 4, where the start is 0. HSE06 was run on each inner image whose r²SCAN+rVV10 energy over the start is positive and exceeds 80% of HSE06's at that top, and its highest counts as its top. Its own path wasn't relaxed.", "energy_by_image_meV_per_formula_unit": {"2": 8.3, "3": 17.4, "4": 20.5, "5": 13.2, "9": 11.8, "10": 18.8, "11": 16.1}}, "polarisation_uC_per_cm2": {"r²SCAN+rVV10": 59.3, "r²SCAN": 57.3, "PBEsol": 59.7, "LDA": 61.9}, "steepest_slope_as_a_field_there_and_back_MV_per_cm": {"r²SCAN+rVV10": [10.4, 10.9], "r²SCAN": [12.8, 12.4], "PBEsol": [12.2, 12.2], "LDA": [9.6, 9.2]}, "reversed_state's_energy_meV_per_formula_unit": {"r²SCAN+rVV10": -1.0, "r²SCAN": -0.9, "PBEsol": -0.8, "LDA": -1.0}, "antipolar_shift_near_halfway_A": {"r²SCAN+rVV10": 0.01, "r²SCAN": 0.01, "PBEsol": 0.01, "LDA": 0.01}, "r²SCAN+rVV10": {"note": "A structure on the way lies below both polar states, so they're only metastable against it.", "polarisation_normal_to_the_film_uC_per_cm2": 35.8, "anions'_mean_travel_against_the_cations_A": 0.608, "effective_charge_of_an_anion_over_that_travel_e": -1.97, "images": {"charge_switched_uC_per_cm2": [0.0, 6.5, 13.5, 20.7, 28.7, 37.7, 47.2, 58.7, 70.2, 79.9, 89.2, 97.5, 105.0, 112.1, 118.7], "energy_meV_per_formula_unit": [0.0, 5.5, 17.3, 28.7, 32.8, 25.9, 10.1, -7.4, 9.9, 24.7, 31.1, 27.1, 16.1, 4.5, -1.0], "largest_force_left_eV_per_A": 0.05}}, "top": {"r²SCAN+rVV10": {"a_b_c_A": [5.223, 5.029, 5.062], "angles_deg": [86.7, 86.9, 87.0], "volume_per_cation_site_A3": 33.1, "by_element": {"Hf": {"coordination": 6.3, "bond_A": 2.1, "bader_charge_e": 2.73}, "Zr": {"coordination": 6.3, "bond_A": 2.118, "bader_charge_e": 2.69}, "O": {"coordination": 3.2, "bond_A": 2.109, "bader_charge_e": -1.35}}, "mean_anion_shifts_from_fluorite_A": {"tetragonal_along_a": 0.319, "polar_along_c": 0.154, "antipolar_along_c": 0.134}, "mean_stress_in_the_plane_GPa": -9.4}, "gap_eV": {"r²SCAN+rVV10": 4.72, "HSE06": 5.87}}}, "across the cation planes": {"motion": "The threefold oxygens go on through a plane of cations, by the Pbcm structure. That moves charge the opposite way to the other two routes.", "barrier_meV_per_formula_unit": {"r²SCAN+rVV10": 114.7, "r²SCAN": 130.1, "PBEsol": 117.6, "LDA": 111.1, "HSE06": 144.0}, "polarisation_uC_per_cm2": {"r²SCAN+rVV10": 64.4, "r²SCAN": 65.9, "PBEsol": 64.4, "LDA": 64.1}, "steepest_slope_as_a_field_there_and_back_MV_per_cm": {"r²SCAN+rVV10": [15.9, 15.6], "r²SCAN": [16.9, 16.5], "PBEsol": [17.6, 16.0], "LDA": [16.9, 16.3]}, "reversed_state's_energy_meV_per_formula_unit": {"r²SCAN+rVV10": 0.6, "r²SCAN": 0.8, "PBEsol": 0.6, "LDA": 0.6}, "r²SCAN+rVV10": {"polarisation_normal_to_the_film_uC_per_cm2": 38.9, "anions'_mean_travel_against_the_cations_A": 0.641, "effective_charge_of_an_anion_over_that_travel_e": -2.03, "images": {"charge_switched_uC_per_cm2": [0.0, 7.7, 17.0, 28.1, 45.0, 66.6, 83.0, 98.7, 111.1, 121.1, 128.8], "energy_meV_per_formula_unit": [0.0, 6.6, 27.1, 60.6, 105.7, 114.7, 105.3, 67.8, 29.4, 7.3, 0.6], "largest_force_left_eV_per_A": 0.04}}, "top": {"r²SCAN+rVV10": {"a_b_c_A": [5.175, 4.957, 4.958], "angles_deg": [88.7, 88.5, 88.3], "volume_per_cation_site_A3": 31.76, "by_element": {"Hf": {"coordination": 6.4, "bond_A": 2.111, "bader_charge_e": 2.71}, "Zr": {"coordination": 6.4, "bond_A": 2.122, "bader_charge_e": 2.67}, "O": {"coordination": 3.2, "bond_A": 2.109, "bader_charge_e": -1.35}}, "mean_anion_shifts_from_fluorite_A": {"tetragonal_along_a": 0.394, "polar_along_c": 0.63, "antipolar_along_c": 0.629}, "mean_stress_in_the_plane_GPa": -9.9}, "gap_eV": {"r²SCAN+rVV10": 4.36, "HSE06": 5.5}}}}, "easiest_uniform_route": {"r²SCAN+rVV10": "with the layers changing roles", "r²SCAN": "with the layers changing roles", "PBEsol": "with the layers changing roles", "LDA": "with the layers changing roles", "HSE06": "with the layers changing roles"}, "lowest_free_path_found": {"search": "PET-MAD relaxed 14 paths, towards 3 reversed states. The one that was kept, by its r²SCAN+rVV10 top, began as the route across the cation planes, taken by single rows of oxygen. It has 4 high summits in PET-MAD, of which r²SCAN+rVV10 refined 1.", "barrier_meV_per_formula_unit": {"r²SCAN+rVV10": 20.1, "r²SCAN": 22.0, "PBEsol": 19.9, "LDA": 20.0}, "PET-MAD": {"deepest_well_on_the_way_under_both_polar_states_meV_per_formula_unit": 26}, "r²SCAN+rVV10": {"barrier_eV_per_cell": 0.64, "barrier_over_the_lowest_uniform_one": 0.62, "rows_of_oxygen_at_the_top": {"under a fifth of the way": 7, "on their way": 1, "over four fifths of the way": 0}}, "top": {"r²SCAN+rVV10": {"a_b_c_A": [5.17, 4.994, 5.024], "angles_deg": [87.5, 87.9, 88.0], "volume_per_cation_site_A3": 32.36, "by_element": {"Hf": {"coordination": 6.6, "bond_A": 2.107, "bader_charge_e": 2.72}, "Zr": {"coordination": 6.7, "bond_A": 2.124, "bader_charge_e": 2.68}, "O": {"coordination": 3.4, "bond_A": 2.113, "bader_charge_e": -1.35}}, "mean_anion_shifts_from_fluorite_A": {"tetragonal_along_a": 0.352, "polar_along_c": 0.365, "antipolar_along_c": 0.364}, "mean_stress_in_the_plane_GPa": -12.2}, "gap_eV": {"r²SCAN+rVV10": 4.65, "HSE06": 5.8}}}, "changes": {"from": "Hf0.5Zr0.5O2, as a (111) film at 0% biaxial strain", "the barrier to uniform reversal by the tetragonal structure, in meV per formula unit": {"r²SCAN+rVV10": -22.5, "r²SCAN": -27.7, "PBEsol": -23.4, "LDA": -0.8, "HSE06": -33.4, "methods_agree_on_the_sign": "too close to tell"}, "the barrier to uniform reversal with the layers changing roles, in meV per formula unit": "Not compared, as the two cases' bands pass by different structures halfway.", "the barrier to uniform reversal across the cation planes, in meV per formula unit": {"r²SCAN+rVV10": -36.9, "r²SCAN": -34.2, "PBEsol": -37.9, "LDA": -42.9, "HSE06": -38.9, "methods_agree_on_the_sign": "yes"}, "the barrier on the lowest free path found, in meV per formula unit": {"r²SCAN+rVV10": -37.7, "r²SCAN": -40.1, "PBEsol": -37.3, "LDA": -37.0, "methods_agree_on_the_sign": "yes"}, "the polarisation that reverses by the tetragonal structure, in μC/cm²": {"r²SCAN+rVV10": 6.2, "r²SCAN": 5.9, "PBEsol": 5.7, "LDA": 5.9, "methods_agree_on_the_sign": "yes"}, "the polarisation that reverses across the cation planes, in μC/cm²": {"r²SCAN+rVV10": -2.9, "r²SCAN": -2.6, "PBEsol": -2.5, "LDA": -2.7, "methods_agree_on_the_sign": "yes"}}, "r²SCAN+rVV10_structure_at_the_top_with_the_layers_changing_roles": {"cell_A": [[10.438, 0.273, 0.295], [0.252, 10.05, 0.295], [0.252, 0.273, 10.117]], "fractional_positions": {"Hf": "0.0084 0.9993 0.0075; 0.0041 0.9974 0.5076; 0.9883 0.2428 0.7532; 0.0058 0.4992 0.5071; 0.9885 0.7407 0.2549; 0.2650 0.2521 0.5162; 0.2658 0.7502 0.5147; 0.4884 0.2432 0.2546; 0.4885 0.2436 0.7558; 0.5054 0.4982 0.0073; 0.5075 0.4996 0.5072; 0.4889 0.7418 0.2535; 0.7419 0.0118 0.7612; 0.7641 0.2483 0.0132; 0.7621 0.2504 0.5157; 0.7644 0.7515 0.0161", "Zr": "0.9883 0.2408 0.2559; 0.0056 0.4976 0.0079; 0.9891 0.7442 0.7550; 0.2435 0.0091 0.2651; 0.2417 0.0128 0.7606; 0.2605 0.2497 0.0161; 0.2438 0.5092 0.2640; 0.2419 0.5121 0.7621; 0.2599 0.7507 0.0173; 0.5067 0.9992 0.0078; 0.5058 0.9991 0.5085; 0.4892 0.7428 0.7565; 0.7415 0.0107 0.2621; 0.7414 0.5100 0.2607; 0.7430 0.5099 0.7637; 0.7624 0.7494 0.5149", "O": "0.1410 0.1315 0.1357; 0.1014 0.1327 0.3868; 0.1410 0.1420 0.6354; 0.1026 0.1378 0.8864; 0.0876 0.3893 0.1637; 0.1653 0.3925 0.4154; 0.0835 0.3979 0.6674; 0.1671 0.3943 0.9136; 0.1406 0.6326 0.1366; 0.1033 0.6349 0.3863; 0.1423 0.6409 0.6350; 0.1027 0.6362 0.8869; 0.0878 0.8883 0.1618; 0.1658 0.8924 0.4164; 0.0848 0.8993 0.6676; 0.1680 0.8957 0.9128; 0.3939 0.1156 0.1393; 0.3519 0.1185 0.3885; 0.3937 0.1185 0.6381; 0.3534 0.1168 0.8876; 0.3356 0.3591 0.1620; 0.4189 0.3591 0.4119; 0.3351 0.3609 0.6617; 0.4195 0.3570 0.9126; 0.3940 0.6151 0.1377; 0.3543 0.6169 0.3875; 0.3944 0.6167 0.6367; 0.3522 0.6162 0.8885; 0.3358 0.8584 0.1637; 0.4194 0.8579 0.4105; 0.3363 0.8626 0.6590; 0.4198 0.8564 0.9146; 0.6410 0.1400 0.1361; 0.6018 0.1373 0.3868; 0.6409 0.1380 0.6364; 0.6046 0.1363 0.8858; 0.5843 0.3966 0.1664; 0.6666 0.3941 0.4138; 0.5852 0.3937 0.6639; 0.6660 0.3921 0.9147; 0.6411 0.6394 0.1354; 0.6032 0.6372 0.3866; 0.6416 0.6360 0.6363; 0.6024 0.6339 0.8870; 0.5863 0.8951 0.1663; 0.6669 0.8948 0.4149; 0.5873 0.8951 0.6666; 0.6688 0.8934 0.9130; 0.8934 0.1143 0.1371; 0.8511 0.1154 0.3894; 0.8930 0.1160 0.6375; 0.8538 0.1141 0.8870; 0.8350 0.3599 0.1589; 0.9188 0.3562 0.4140; 0.8340 0.3585 0.6621; 0.9186 0.3560 0.9109; 0.8934 0.6157 0.1383; 0.8538 0.6146 0.3880; 0.8942 0.6157 0.6379; 0.8519 0.6169 0.8887; 0.8346 0.8582 0.1639; 0.9204 0.8562 0.4112; 0.8361 0.8624 0.6604; 0.9214 0.8558 0.9163"}}, "notes_on_the_results": {"doubts": ["In PET-MAD the free path passes through a structure 26 meV per formula unit below both polar states. The barrier that is given counts from the start, and the climb out of that structure is larger."]}, "run_times": ["tighter r²SCAN+rVV10 relaxations of the phases in our DFT code, 5 runs (96 atoms): 47 to 124 s each on 8 vCPUs (AMD EPYC, Intel Xeon).", "one route's r²SCAN+rVV10 relaxations and elastic bands in our DFT code, with starts and steps from PET-MAD, 4 runs (96 atoms): 780 to 1,549 s each on 4 vCPUs (AMD EPYC).", "a search for paths with PET-MAD, and its r²SCAN+rVV10 saddles in our DFT code (96 atoms): 1,104 s on 8 vCPUs (AMD EPYC).", "a search for paths with PET-MAD, and its r²SCAN+rVV10 saddles in our DFT code (96 atoms): 1,173 s on 16 vCPUs (AMD EPYC).", "r²SCAN+rVV10 single points in our DFT code, with a search for lower electronic states and Bader charges (96 atoms): 666 s on 16 vCPUs (AMD EPYC).", "the phases, bands and saddle relaxed again in r²SCAN, in our DFT code, with steps from PET-MAD (96 atoms): 1,256 s on 8 vCPUs (AMD EPYC).", "tighter r²SCAN relaxations of the phases in our DFT code (96 atoms): 360 s on 8 vCPUs (AMD EPYC).", "r²SCAN single points in our DFT code, with a search for lower electronic states (96 atoms): 339 s on 16 vCPUs (AMD EPYC).", "the phases, bands and saddle relaxed again in PBEsol, in our DFT code, with steps from PET-MAD (96 atoms): 1,437 s on 8 vCPUs (AMD EPYC).", "tighter PBEsol relaxations of the phases in our DFT code (96 atoms): 297 s on 8 vCPUs (Intel Xeon).", "PBEsol single points in our DFT code, with a search for lower electronic states (96 atoms): 79 s on 16 vCPUs (AMD EPYC).", "the phases, bands and saddle relaxed again in LDA, in our DFT code, with steps from PET-MAD (96 atoms): 1,597 s on 8 vCPUs (AMD EPYC).", "tighter LDA relaxations of the phases in our DFT code (96 atoms): 190 s on 8 vCPUs (AMD EPYC).", "LDA single points in our DFT code, with a search for lower electronic states (96 atoms): 63 s on 16 vCPUs (AMD EPYC).", "HSE06 single points in our DFT code, with a search for lower electronic states (96 atoms): 58 s on one H200.", "r²SCAN+rVV10 single points in our DFT code, with a search for lower electronic states and Berry phases (96 atoms): 820 s on 16 vCPUs (AMD EPYC).", "r²SCAN single points in our DFT code, with a search for lower electronic states and Berry phases (96 atoms): 759 s on 16 vCPUs (AMD EPYC).", "PBEsol single points in our DFT code, with a search for lower electronic states and Berry phases (96 atoms): 217 s on 16 vCPUs (AMD EPYC).", "LDA single points in our DFT code, with a search for lower electronic states and Berry phases (96 atoms): 219 s on 16 vCPUs (AMD EPYC).", "HSE06 single points in our DFT code, with a search for lower electronic states, 2 runs (96 atoms): 51 to 58 s each on one H100."]}